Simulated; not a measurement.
{"formula": "Hf7ZrO16", "space_group": "P-1", "property": "point defect", "of": {"defect": "Al on Hf's site", "site": ["Hf", "2i", 0.3331, 0.091, 0.9659]}, "method": {"name": "HSE06 supercell at one k-point, with the atoms held where r²SCAN left them after a search in PBEsol, and corrected for its size", "program": "VASP 6.6.1, with our DFT code for the band gap and the permittivities, and pydefect 0.10.1 for the correction", "known_error": "Only two deep acceptors' levels were checked, which were 0.06 and 0.13 eV deeper than measured; it binds localised holes less deeply than our study in r²SCAN, by up to 2 eV in the widest gaps."}, "notes": ["This Al has no valence electron left to give once the defect's charge is −1, so at +1 the further holes are on the host's atoms. Only the nearest neighbours are listed, so longer bonds may be left out.", "The remaining notes are on the crystal's structure and ground state.", "The gap in r²SCAN is typically 20 to 30% too narrow, by our tests."], "caution": "Some of these results are doubtful; see the notes after them.", "values": {"host_band_gap_eV": 5.58, "stable_charges": null, "transition_levels": [{"charges": "+2/+1", "above_valence_band_eV": null, "below_conduction_band_eV": null}, {"charges": "+1/0", "above_valence_band_eV": null, "below_conduction_band_eV": null}, {"charges": "0/-1", "above_valence_band_eV": 0.81, "below_conduction_band_eV": 4.77}]}, "structure": {"cell": {"a": 8.501, "b": 8.502, "c": 9.49, "alpha": 110.88, "beta": 108.04, "gamma": 104.81}, "sites": [["Hf", "2i", 0.1248, 0.1172, 0.284], ["Hf", "2i", 0.1249, 0.6171, 0.784], ["Hf", "2i", 0.1667, 0.4087, 0.0337], ["Hf", "2i", 0.166, 0.9085, 0.5341], ["Hf", "2i", 0.3331, 0.091, 0.9659], ["Hf", "2i", 0.3327, 0.59, 0.4655], ["Hf", "2i", 0.375, 0.3833, 0.7161], ["Zr", "2i", 0.3758, 0.8832, 0.2169], ["O", "2i", 0.0886, 0.1317, 0.887], ["O", "2i", 0.0887, 0.6315, 0.387], ["O", "2i", 0.1094, 0.6458, 0.0139], ["O", "2i", 0.1103, 0.1475, 0.5154], ["O", "2i", 0.1317, 0.345, 0.2349], ["O", "2i", 0.1318, 0.8452, 0.7348], ["O", "2i", 0.2442, 0.9525, 0.3635], ["O", "2i", 0.2447, 0.4518, 0.8629], ["O", "2i", 0.2551, 0.0494, 0.1371], ["O", "2i", 0.2552, 0.5479, 0.637], ["O", "2i", 0.3667, 0.1546, 0.7648], ["O", "2i", 0.3678, 0.6529, 0.2649], ["O", "2i", 0.3896, 0.3528, 0.4847], ["O", "2i", 0.3895, 0.8528, 0.9837], ["O", "2i", 0.4098, 0.8668, 0.612], ["O", "2i", 0.4113, 0.368, 0.1122]], "relaxed_in": "r²SCAN", "starting_structure": "an ordered model of a disordered alloy, made by putting other elements into a structure from the Materials Project or the Crystallography Open Database and relaxing it with the learned potential PET-OMat"}, "ground_state": {"method": "r²SCAN", "program": "our DFT code", "energy_above_hull_meV_per_atom": 0, "magnetic_order": "none"}, "notes_on_the_results": {"notes": ["Charges from +3 to −1 were calculated, in a supercell of 96 atoms whose images lie 10.2 Å apart. There, at one mean-value k-point, away from Γ, VASP relaxed 16 defect structures with PBEsol, and then, with r²SCAN, the best at each charge that the defect held. A relaxation stops, often at its first step in the second functional, once it is predicted to gain under 4 meV more in the first or 8 meV in the second, and that gain is counted. One that runs out of steps may have up to 50 meV left. The size correction (after Kumagai and Oba) uses a static permittivity of 15 to 20 by axis. Of three sites it is on the one that is lowest at a charge of −1, by 0.00 and 0.01 eV in PBEsol. Its other charges were started only there, and on another site its levels may differ. Of the seven sites that Hf has, only three were calculated.", "VASP then ran HSE06 on five of the defect's structures and on the perfect cell, with the atoms held. Those are the states that were stable in r²SCAN or might become so, and the hybrid hasn't tested any other charge. The valence-band top is the perfect cell's highest level, moved by r²SCAN's step from its k-point to the true top, and the gap of 5.6 eV is HSE06's by our DFT code. These values leave out spin–orbit coupling, which hardly changes the ground state's gap.", "The study in r²SCAN has these doubts. The closed shell at a charge of +1 came out unstable beside a stable open one, from whose structure it wasn't started. So a lower form or spin of it may have been missed, and its energy and levels aren't settled. By this method a hole also traps itself in the perfect crystal, by 0.40 eV, so no more than the rest of its depth binds it to the defect. The hybrid ran only on its structures, so a level beside a charge of +1 isn't settled here either.", "As the Fermi level rises through the gap, the defect's charge seems to go from +2 to +1, then 0, then −1. (+2/+1) isn't settled, and came out 0.62 eV above the valence-band top and 4.96 eV below the conduction-band bottom. (+1/0) isn't settled, and came out 0.71 eV above the valence-band top and 4.88 eV below the conduction-band bottom. (0/−1) lies 0.81 eV above the valence-band top and 4.77 eV below the conduction-band bottom.", "Counting from the valence-band top, the study from r²SCAN's energies, in the same gap, has (+2/0) unsettled at 0.41 eV; (0/−1) at 1.11 eV. That study's energy at a charge of 0 isn't plain r²SCAN's, whose self-interaction tends to spread a carrier. The trapped hole's energy is taken from its orbital, as calculated in the same structure without that carrier. Not all of that study's levels are settled.", "At a charge of −1, it has 6 O at 1.86 to 2.20 Å, where Hf had 7 O at 2.04 to 2.25 Å (of which 1 O is now 2.79 Å away). At a charge of 0, with one unpaired electron and 77% of the atoms' spin on one O, it has 6 O at 1.85 to 2.05 Å, where Hf had 7 O at 2.04 to 2.25 Å (of which 1 O is now 2.89 Å away), and lies 0.3 Å off the site. At a charge of +1, it has 6 O at 1.91 to 2.03 Å, where Hf had 7 O at 2.04 to 2.25 Å (of which 1 O is now 2.60 Å away), and lies 0.3 Å off the site, and two O have formed a bond of 1.55 Å. At a charge of +2, with one unpaired electron and 84% of the atoms' spin on two O, it has 6 O at 1.84 to 2.04 Å, where Hf had 7 O at 2.04 to 2.25 Å (of which 1 O is now 2.60 Å away), and lies 0.4 Å off the site, and 2 O atoms have moved 0.7 to 0.8 Å off their sites, and two O have formed a bond of 1.38 Å.", "At a charge of +2, HSE06 leaves a force of 1.9 eV/Å, net of any in the perfect cell, on an atom, so that state might gain up to some tenths of an eV by relaxing. With self-interaction taken out, the study in r²SCAN traps a hole 1.11 eV from the valence-band top, at a charge of 0. Methods can differ by half an eV or more on such a carrier, even on one structure.", "HSE06 often makes so wide a gap too narrow, by a few tenths of an eV or, in the widest, by over 2 eV, so levels may lie further from one edge or both than is given, and one just inside the true gap may be missed."]}, "run_times": {"this_property": ["Our DFT code, r²SCAN single point (48 atoms, 3×3×3 k-mesh): 46 s on 4 vCPUs (Intel Xeon 6975P-C).", "Our DFT code, HSE06 single point with band energies (48 atoms, 12 k-points, bands at 3 k-points): 4.9 min on 32 vCPUs (AMD EPYC).", "Our DFT code, r²SCAN single point with band energies (48 atoms, 36 k-points, bands at 4 k-points): 65 s on 4 vCPUs (Intel Xeon 6975P-C).", "Our DFT code, r²SCAN DFPT Γ-point phonons, permittivity and Born charges with their ground state (48 atoms, 3×3×3 k-mesh, further k-points of its own for the field's response): 13 s on one H100 GPU.", "pydefect, finite-size charge corrections, 30 runs: 2 to 3 s each on 4 vCPUs, summing to 67 s.", "Its runs, timed or not, include those on the perfect crystal, and the semilocal search for the defect's structures."]}}